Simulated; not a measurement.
{"formula": "CsKEu2Bi2", "space_group": "P4mm", "property": "Bader charges", "method": {"name": "r²SCAN+rVV10, with Bader's analysis of the density", "program": "our DFT code", "known_error": "In our tests on over 100 crystals, our DFT code's and VASP's mean charges of an element differed by 0.01 e in the median, and by about 0.3 e at most, in perchlorates, where our DFT code's match a calculation with all the electrons."}, "notes": ["A Bader charge is not an oxidation state: in a salt it's usually smaller, and in an alloy it also counts how the atoms share the space.", "Our own script averages the atoms' charges, and gives any maximum of the density on a bond between two like atoms of a non-metal or metalloid to those atoms.", "The values leave out spin–orbit coupling.", "The remaining notes are on the crystal's structure and ground state.", "r²SCAN can make the volume of a compound of divalent Eu 5% too small.", "r²SCAN puts europium's filled 4f states too high, so the real gap may be much wider than r²SCAN's.", "With spin–orbit coupling a gap in r²SCAN+rVV10 is usually too narrow, so it needn't be nearer the real one than the gap without.", "r²SCAN+rVV10 can choose the wrong magnetic order, or give one to a crystal that really has none."], "caution": "The crystal's structure or ground state is in some doubt; see the notes after the results.", "values": {"mean_charges_e": {"Cs": 0.66, "K": 0.77, "Eu": 1.18, "Bi": -1.89}, "mean_basin_volumes_Å3": {"Cs": 45.6, "K": 29.1, "Eu": 26.8, "Bi": 70.2}}, "structure": {"cell": {"a": 5.566, "c": 8.747}, "sites": [["Cs", "1a", 0, 0, 0], ["K", "1b", 0.5, 0.5, 0.2648], ["Eu", "2c", 0.5, 0, 0.6337], ["Bi", "1a", 0, 0, 0.4293], ["Bi", "1b", 0.5, 0.5, 0.8422]], "relaxed_in": "r²SCAN+rVV10", "starting_structure": "a calculated one from the Open Quantum Materials Database"}, "ground_state": {"method": "r²SCAN+rVV10", "program": "our DFT code", "energy_above_hull_meV_per_atom": 43, "magnetic_order": "ferromagnetic", "kind_of_order_is_decided_in_this_method": false}, "notes_on_the_results": {"notes": ["The remaining notes are on the crystal's structure and ground state.", "The magnetic order is undecided, since the lowest states are too close to rank with confidence.", "The gap depends on the order: in r²SCAN+rVV10 and on the same k-points, another state, with opposed spins and no net moment, has a gap that is 0.08 eV wider."]}, "run_times": {"this_property": ["Our DFT code, r²SCAN+rVV10 single point with Bader charges (6 atoms, 200 k-points, spin-polarised): 3.0 min on 4 vCPUs (Intel Xeon)."]}}